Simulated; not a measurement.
{"formula": "C16H12N2O2", "space_group": "P2_1/c", "property": "relaxed structure and formation energy", "method": {"name": "r²SCAN+rVV10", "program": "dft", "known_error": "On molecular and organic crystals with hydrogen in our tests, none with a Hubbard U, it put 14 formation energies 0.1 eV per atom below their measured enthalpies, and made volumes 5% too small, on average. Its competing phases and elements may have used any of our builds. Put on one zero, their energies agreed within 0.13 meV per atom in nine of ten, but about one magnetic run in fifty ended in another state."}, "notes": ["The hull is built from a list of measured and predicted phases of these elements, in the same method. Most of those were relaxed by a learned potential and then loosely by DFT, which in a few left the potential's cell as it was.", "The formation energy leaves out zero-point energy, which matters with so much hydrogen.", "The cohesive energy is relative to free atoms, and not to free molecules.", "An organic compound can lie far above the hull and still keep, since its bonds change only over high barriers.", "The groups are judged by their atoms' distances, and leave out bonds to metals.", "A label such as C1 counts that element's sites, in the structure's order.", "The formation energy is relative to graphite, H₂ molecules, O₂ molecules and N₂ molecules.", "Our list of phases has no other structure of this formula, so none was compared.", "In a crystal of molecules, the gap in r²SCAN+rVV10 was typically 35 to 45% narrower than by G₀W₀ in our tests."], "values": {"formation_energy_eV_per_atom": -0.111, "energy_above_hull_meV_per_atom": 205, "cohesive_energy_eV_per_atom": 5.32, "band_gap_eV": 2.05, "gap_is_direct": false, "least_direct_gap_eV": 2.16, "density_g_per_cm3": 1.54, "volume_Å3_per_atom": 8.88, "magnetic_order": "none", "covalent_groups_of_non_metals_per_formula_unit": {"C16H12N2O2": 1}, "dimensions_of_bonding": 0, "is_polar": false, "nearest_neighbours_Å": {"H–O": 1.01, "C–H": 1.08, "C–N": 1.32, "C–O": 1.34, "C–C": 1.38}, "neighbours": {"C1, C3, C6 and C8": "1 H at 1.08 Å and 2 C at 1.38 to 1.40 Å (C–C–C 120 to 122°)", "C2": "1 N at 1.35 Å and 2 C at 1.40 and 1.46 Å", "C4": "1 H at 1.08 Å, 1 N at 1.32 Å and 1 C at 1.40 Å (N–C–C 122°)", "C5": "3 C (1 at 1.40, 1 at 1.42 and 1 at 1.46 Å)", "C7": "1 O at 1.34 Å and 2 C at 1.40 and 1.42 Å", "H1, H2, H3, H4 and H6": "1 C at 1.08 Å", "H5": "1 O at 1.01 Å, facing 1 N at 1.61 Å (O–H···N 151°)", "O": "1 H at 1.01 Å and 1 C at 1.34 Å", "N": "2 C at 1.32 and 1.35 Å (120° apart)"}, "lowest_mixture_of_other_formulas": [{"formula": "C", "share_of_atoms": 0.484}, {"formula": "NH3·H2O", "space_group": "Pbca", "share_of_atoms": 0.438, "formation_energy_eV_per_atom": -0.675}, {"formula": "CH4", "space_group": "I-43m", "share_of_atoms": 0.078, "formation_energy_eV_per_atom": -0.258, "structure_is_from": "the Materials Project"}], "energy_above_that_mixture_meV_per_atom": 205}, "structure": {"cell": {"a": 5.859, "b": 3.71, "c": 26.453, "beta": 98.76}, "sites": [["C", "4e", 0.0044, 0.1406, 0.1411], ["C", "4e", 0.0669, 0.0978, 0.0501], ["C", "4e", 0.0769, 0.2659, 0.6915], ["C", "4e", 0.1423, 0.0796, 0.9665], ["C", "4e", 0.143, 0.2033, 0.1031], ["C", "4e", 0.2934, 0.1083, 0.7055], ["C", "4e", 0.3608, 0.1301, 0.618], ["C", "4e", 0.4345, 0.0423, 0.6692], ["H", "4e", 0.034, 0.6842, 0.28], ["H", "4e", 0.1635, 0.5167, 0.3692], ["H", "4e", 0.2603, 0.1512, 0.9405], ["H", "4e", 0.3525, 0.0335, 0.745], ["H", "4e", 0.421, 0.1357, 0.5497], ["H", "4e", 0.3974, 0.0829, 0.3209], ["O", "4e", 0.502, 0.0493, 0.584], ["N", "4e", 0.2056, 0.1728, 0.015]], "relaxed_in": "r²SCAN+rVV10", "before_relaxation": {"source": "a measured one from the Crystallography Open Database", "space_group": "P2_1/c", "cell": {"a": 5.966, "b": 3.884, "c": 26.507, "beta": 98.17}, "sites": [["C", "4e", 0.0128, 0.1573, 0.1406], ["C", "4e", 0.0671, 0.1003, 0.0491], ["C", "4e", 0.0835, 0.2444, 0.6902], ["C", "4e", 0.1323, 0.0774, 0.9651], ["C", "4e", 0.1453, 0.2128, 0.1018], ["C", "4e", 0.2923, 0.0946, 0.7031], ["C", "4e", 0.3546, 0.1226, 0.6159], ["C", "4e", 0.428, 0.0311, 0.6664], ["H", "4e", 0.0116, 0.707, 0.2836], ["H", "4e", 0.1354, 0.56, 0.3694], ["H", "4e", 0.2343, 0.125, 0.9413], ["H", "4e", 0.3508, 0.017, 0.7388], ["H", "4e", 0.4211, 0.129, 0.5511], ["H", "4e", 0.4267, 0.078, 0.3257], ["O", "4e", 0.4972, 0.0474, 0.5814], ["N", "4e", 0.1996, 0.175, 0.0132]]}}, "measured": ["Measured at an unlisted temperature: a = 5.966 Å, b = 3.884 Å, c = 26.507 Å and β = 98.17° (Maji et al., Dalton Transactions, 2007; COD 7005375). The relaxed volume is 6.5% smaller. In the measured cell, the relaxed fractional coordinates put every atom but H within 0.10 Å of its measured place, and every H within 0.24 Å. A measured place of H is often rough, above all where it was found with X-rays, which hardly see H and put it too near the atom that it is bonded to."], "notes_on_the_results": {"notes": ["DFT reaches this structure both by itself and after a learned potential has taken the relaxation's first steps. No distortion of lower symmetry was looked for, except any that an order of spins or orbitals brings, so the crystal may be unstable against one.", "Its volume ends 7% smaller than in the measured structure from which it began. The calculation leaves out thermal and zero-point expansion.", "The strongest bonds, judged by their lengths, form separate C₁₆H₁₂O₂N₂ groups, and the shortest contact between those is H–O at 2.19 Å. Between atoms other than H it is C–O at 3.16 Å.", "No moments survive from a start with parallel spins.", "The band gap is indirect, from Γ to the zone-boundary point k = (0.5, 0.5, 0). The least direct gap lies at the zone-boundary point k = (0.5, 0, 0). Here k is in the reciprocal axes of the conventional cell."]}, "run_times": {"relaxation_and_ground_state": ["The learned potential PET-MAD, first guess at the structure, which DFT may not use (64 atoms): 35 s on 4 vCPUs (AMD EPYC).", "r²SCAN+rVV10 single point, 2 runs (64 atoms, 20 k-points, spin-polarised): 15 to 21 s each on 16 vCPUs (Intel Xeon).", "r²SCAN+rVV10 relaxation, 5 runs (64 atoms): from 13 s (24 k-points, 2 steps) to 44 s (70 k-points, 2 steps) on 16 vCPUs (Intel Xeon), summing to 2.3 min.", "r²SCAN+rVV10 single point with band energies, 3 runs (64 atoms, 24 k-points): from 12 s (bands at 11 k-points) to 22 s (bands at 51 k-points) on 16 vCPUs (Intel Xeon), summing to 48 s.", "Together these used 61 vCPU-minutes."]}}